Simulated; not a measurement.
{"formula": "InAsS3", "space_group": "Cmc2_1", "property": "point defect", "of": {"defect": "In vacancy"}, "method": {"name": "r²SCAN+rVV10 supercell at one k-point, searched from several starting structures in PBEsol, corrected for its size, and set against HSE06's band edges", "program": "VASP 6.6.1, with our DFT code for the band edges and the permittivity, and pydefect 0.10.1 for the correction"}, "notes": ["Charges from +3 to −3 were calculated, in a supercell of 50 atoms whose images lie 9.7 Å apart. There, at one mean-value k-point, away from Γ, VASP relaxed 39 defect structures with PBEsol, and then, with r²SCAN+rVV10, the best at each charge that the defect held. A relaxation stops, often at its first step in the second functional, once it is predicted to gain under 4 meV more in the first or 8 meV in the second, and that gain is counted. One that runs out of steps may have up to 50 meV left. The size correction (after Kumagai and Oba) uses a static permittivity of 8 to 96 by axis.", "At a charge of −1 or above, the vacancy's holes can bond the anions around it in many ways. So further starting structures brought those anions together, or moved one towards the empty site. The most promising new structures, if any, were also relaxed in r²SCAN+rVV10, and count where it finds them clearly lower. A still lower one isn't ruled out.", "Only the nearest neighbours are listed, so longer bonds may be left out.", "The remaining notes are on the crystal's structure and ground state.", "The gap in r²SCAN+rVV10 is typically 20 to 30% too narrow, by our tests."], "caution": "Some of these results are doubtful; see the notes after them.", "structure": {"cell": {"a": 3.692, "b": 18.704, "c": 6.313}, "sites": [["In", "4a", 0, 0.164, 0], ["As", "4a", 0, 0.3546, 0.001], ["S", "4a", 0, 0.0803, 0.3419], ["S", "4a", 0, 0.2505, 0.6501], ["S", "4a", 0, 0.4137, 0.3225]], "relaxed_in": "r²SCAN+rVV10", "starting_structure": "a calculated one from the Alexandria database"}, "values": {"host_band_gap_eV": 1.5, "stable_charges": [2, -3], "further_charges_may_be_stable": true, "transition_levels": [{"charges": "+2/-3", "above_valence_band_eV": 0.47, "below_conduction_band_eV": 1.03}], "formation_energy_with_fermi_level_at_valence_band_top_eV": {"+2": -0.06, "+1": 0.44, "0": 1.44, "-1": 1.77, "-3": 2.28}, "formation_energy_with_fermi_level_in_mid_gap_eV": 0.04, "growth_for_these_energies": {"favours_the_defect": "most", "chemical_potentials_from_elements_at_0_K_eV": {"In": -1.93}, "in_equilibrium_with": ["the phases into which the crystal would decompose, in its place", "elemental S", "solid In₂S₃ from the Materials Project"]}, "opposite_growth": {"chemical_potentials_from_elements_at_0_K_eV": {"In": -1.62}, "in_equilibrium_with": ["the phases into which the crystal would decompose, in its place", "solid As₂S₃ from the Materials Project", "solid In₂S₃ from the Materials Project", "solid As₄S₄ from the Materials Project"], "adds_to_formation_energy_eV": 0.31}, "unpaired_electrons": {"+2": 1, "-3": 0}, "capture_of_a_carrier": {"charge_before": 2, "captures": "electron", "zero_phonon_line_eV": 1.0, "relaxation_energy_eV": 0.29, "mean_phonon_energy_meV": 34, "huang_rhys_factor": 8.5, "classical_barrier_to_nonradiative_capture_eV": 0.44, "emission_peak_if_radiative_eV": 0.71, "emission_width_at_300_K_eV": 0.31}}, "ground_state": {"method": "r²SCAN+rVV10", "program": "our DFT code", "energy_above_hull_meV_per_atom": 40, "magnetic_order": "none"}, "notes_on_the_results": {"notes": ["Aligned by the mean electrostatic potential, HSE06's valence-band top lies 0.21 eV below r²SCAN+rVV10's, and its conduction-band bottom 0.17 eV above r²SCAN+rVV10's, whose gap is 1.12 eV with the supercell's settings. Unless it is said below, a deep level stays put while those edges move, so its depth changes by that edge's shift.", "The level (+2/−3) takes more than one electron at once (negative U), and there the charge +1 lies 0.03 eV higher, 0 lies 0.56 eV higher, −1 lies 0.42 eV higher and −2 lies 0.35 eV higher by a hydrogen-like estimate. It isn't clear whether one of its orbitals shifts with a band edge from r²SCAN to HSE06, which leaves its level (+3/+2) unsettled.", "At a charge of −3, its 6 nearest S (at first 2.60 to 2.74 Å away) move by up to 0.2 Å outwards and 0.1 Å inwards. At a charge of +2, with one unpaired electron and 62% of the atoms' spin on three S, one S atom nearby moves 2.3 Å, into the empty site, and then has 2 S at 2.03 Å. At a charge of +3, one S atom nearby moves 2.5 Å, into the empty site, and then has 2 S at 2.00 Å.", "At a charge of −1 it or the atoms near it can rearrange, but the best such structure that was found misses being stable by 0.42 eV where it comes nearest: its 6 nearest S (at first 2.60 to 2.74 Å away) move by up to 0.2 Å outwards and 0.6 Å inwards, and two S have formed a bond of 2.08 Å.", "These energies put the crystal 40 meV per atom above its competing phases of other formulas, so it is taken as level with them, which narrows the chemical potentials' range or fixes them.", "At a charge of +2 the defect can capture an electron from the conduction-band bottom, which frees 1.00 eV. The atoms then move, by 3.3 amu^½ Å in mass-weighted distance, and give 0.29 eV to phonons, so the emission peaks at 0.71 eV. Of that relaxation, 0.11 eV is the correction for the cell's size, mostly for the ions' polarisation beyond it. The motion and its forces are only those within the cell. By the forces that set off that motion, the phonons' mean energy is 34 meV, and so the Huang–Rhys factor is 8.5. That makes the band 0.23 eV wide at half its height in the cold, and 0.31 eV at 300 K. The two states' parabolas cross 0.44 eV up, which is the classical barrier to capture without light. Any error in HSE06's gap passes into these energies. This capture is at the level (+2/+1), 0.50 eV above the valence-band top and 1.00 eV below the conduction-band bottom. That isn't among the levels above, since the state at a charge of +1 misses being stable by 0.03 eV where it comes nearest. In that state, one S atom nearby moves 2.2 Å, into the empty site, and then has 2 S at 2.07 Å. Stiff modes rule the phonons' mean energy, so the Huang–Rhys factor is a lower bound. In our tests in GaN, this method's emission peaks were 0.15 to 0.9 eV too low.", "The energy at a charge of +3 turns on whether one of its orbitals shifts with a band edge from r²SCAN to HSE06, so neither that nor its levels are settled. Whether a charge more positive than +2 is stable isn't known, since that turns on an energy that this method can't give.", "These numbers aren't settled, and are only for information. With the Fermi level at the valence-band top, the formation energy came out at −0.24 eV at a charge of +3. Counted from the valence-band top, the runs put the level (+3/+2) at 0.18 eV.", "With the Fermi level less than 0.03 eV above the valence-band top, or less than 0.74 eV below the conduction-band bottom, its energy is below zero, so it would form until it had pushed the Fermi level back."], "on_the_method": {"known_error": "This sort of defect wasn't checked systematically, but donors' levels deeper than 0.1 eV were 0.4 eV from measured ones on average, and anion vacancies' 0.6 eV; formation energies were 0.5 eV off for Schottky and Frenkel pairs, nearly all in halides, and a like calculation of neutral oxygen vacancies was 0.8 eV off."}}, "run_times": {"this_property": ["Our DFT code, r²SCAN single point, 2 runs (10 atoms): 10 s (40 k-points) and 15 s (200 k-points) on 4 vCPUs (AMD EPYC).", "Our DFT code, r²SCAN single point with band energies, 3 runs (10 atoms, 40 k-points): from 10 s (bands at 8 k-points) to 21 s (bands at 63 k-points) on 4 vCPUs (AMD EPYC), summing to 45 s.", "Our DFT code, HSE06 single point with band energies (10 atoms, 100 k-points, bands at 2 k-points): 2.2 min on 16 vCPUs (Intel Xeon).", "Our DFT code, r²SCAN single point with band energies (10 atoms, 135 k-points, bands at 4 k-points): 17 s on 4 vCPUs (Intel Xeon).", "Our DFT code, r²SCAN DFPT Γ-point phonons, permittivity and Born charges with their ground state (10 atoms, 60 k-points, 240-point k-mesh for the density and further k-points of its own for the field's response): 67 s on 16 vCPUs (Intel Xeon).", "pydefect, finite-size charge corrections, 45 runs: 2 to 5 s each on 4 vCPUs (Intel Xeon), summing to 1.8 min.", "Its runs, timed or not, include those on the perfect crystal, and any on an element, but not those behind its hull of competing phases."]}}